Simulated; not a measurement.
{"formula": "Nb2O5", "space_group": "C2/c", "property": "a dopant's or impurity's charge states, levels and formation energy", "of": {"defect": "interstitial K"}, "series": ["Guests between the atoms in Nb2O5 (C2/c)", "K between the atoms in different crystals"], "results": {"r²SCAN": {"method": {"name": "r²SCAN supercell at one k-point, searched from several starting structures in PBEsol, corrected for its size, and set against HSE06's band edges, with the energies of the states that are stable or nearly so from a larger supercell of 168 atoms", "program": "VASP 6.6.1 for the supercells and the alignment of the band edges, and our DFT code for the host's permittivities, gap in HSE06 and competing phases, with our own scripts for the search, the relaxations and the size correction", "known_error": "As it's run here, against 10 measured levels of interstitials (all in Si or Ge), this method was 0.08 eV off on average, or 7% of the gap (18% at worst), where guessing mid-gap is 27% off. Any that it didn't find in the gap (2) count as at its edge. That passed our mark. The tests of the method as it's run here weren't blind: the calculation, and our rules for which values count, were refined after results on those cases had been seen, though nothing was fitted to them. Formation energies were checked only for 8 interstitial 3d metals in Si, and were 0.43 eV (16%) from measured ones on average, and mostly too low.", "formation_energies": "They are VASP's, all lowered by 0.28 eV, which is our DFT code's difference from it on single points at a charge of +1, each with its own elements. That is because VASP's PAW files here are lighter."}, "values": {"host_band_gap_in_HSE06_eV": 4.06, "stable_charges": [1, 0], "further_charges_may_be_stable": true, "transition_levels": [{"charges": "+1/0", "above_valence_band_eV": null, "below_conduction_band_eV": null}], "formation_energy_with_fermi_level_at_valence_band_top_eV": {"+1": -0.06, "0": null}, "formation_energy_with_fermi_level_in_mid_gap_eV": 1.97, "growth_for_these_energies": {"favours_the_defect": "most", "chemical_potentials_from_elements_at_0_K_eV": {"K": -2.51}, "in_equilibrium_with": ["solid KNb₅O₁₃ from the Materials Project", "solid Nb₁₂O₂₉ from the Materials Project"]}, "unpaired_electrons": {"+1": 0, "0": 1}}, "bader_charges": {"method": "Bader's partition of r²SCAN's density in our DFT code, on VASP's structures and spins, in units of e. They are usually much smaller than formal charges.", "by_the_cell's_charge": {"+1": {"guest": 0.77, "nearest_neighbours": [{"element": "O", "count": 5, "mean_charge": -1.12, "in_the_perfect_crystal": -1.1}]}}}, "second_code": {"method": "Our DFT code repeated the stable states in r²SCAN as single points on VASP's structures and spins, with its own PAW files and its own energies of the elements. It then searched each for a lower electronic state, with the spin free and the atoms held. The structures, the band edges, any change in a larger supercell and any hydrogen-like estimate are taken from the first calculation, so those aren't checked. For a localised carrier only the closed shell at its structure was repeated, since its energy is taken from that.", "formation_energy_from_the_elements_in_mid_gap": {"dft_eV": -0.54, "difference_as_percent": -105.8}, "search_by_charge": {"+1": "It found no state more than 0.05 eV lower."}}}, "HSE06": {"method": {"name": "HSE06 supercell at one k-point, with the atoms relaxed from where r²SCAN left them after a search in PBEsol, and corrected for its size, with r²SCAN's changes of energy in a larger supercell of 168 atoms", "program": "Our DFT code, after the semilocal runs in VASP 6.6.1, with our own scripts for the search, the relaxations and the size correction", "known_error": "As it's run here, against 9 measured levels of interstitials (all in Si or Ge), this method was 0.13 eV off on average, or 12% of the gap (28% at worst), where guessing mid-gap is 26% off. Any that it didn't find in the gap (2) count as at its edge. That missed our pass mark, since it lacked over a fifth of the levels. It gave no value for 1 more. The tests of the method as it's run here weren't blind: the calculation, and our rules for which values count, were refined after results on those cases had been seen, though nothing was fitted to them."}, "values": {"host_band_gap_eV": 4.08, "stable_charges": [1, 0], "further_charges_may_be_stable": true, "transition_levels": [{"charges": "+1/0", "above_valence_band_eV": 3.99, "below_conduction_band_eV": 0.09}]}}, "DD-RSH-CAM": {"method": {"name": "DD-RSH-CAM supercell at one k-point, with the atoms relaxed from where r²SCAN left them after a search in PBEsol, and corrected for its size, with r²SCAN's changes of energy in a larger supercell of 168 atoms", "program": "Our DFT code, after the semilocal runs in VASP 6.6.1, with our own scripts for the search, the relaxations and the size correction", "known_error": "As it's run here, against 9 measured levels of interstitials (all in Si or Ge), this method was 0.23 eV off on average, or 20% of the gap (54% at worst), and mostly too high, where guessing mid-gap is 26% off. Any that it didn't find in the gap (2) count as at its edge. That missed our pass mark, since it lacked over a fifth of the levels. It gave no value for 1 more. The tests of the method as it's run here weren't blind: the calculation, and our rules for which values count, were refined after results on those cases had been seen, though nothing was fitted to them."}, "values": {"host_band_gap_eV": 4.82, "stable_charges": [1, 0], "further_charges_may_be_stable": true, "transition_levels": [{"charges": "+1/0", "above_valence_band_eV": 4.46, "below_conduction_band_eV": 0.35}]}}}, "formation_energy_from_the_elements_in_mid_gap": {"about": "The guest comes from its element at 0 K, and any atom that it replaces returns to its own, so no compound limits their chemical potentials. The Fermi level is in the middle of HSE06's gap, and each method has its own lowest charge there. The elements have r²SCAN's structures and magnetic orders in each method, but for weak moments and moves worth under 0.05 eV, and any change that r²SCAN found in a larger supercell is added in each. Unless it's noted otherwise, the r²SCAN and rev-vdW-DF2 values are VASP's, shifted by our DFT code's difference from it on single points in r²SCAN. The HSE06 value comes from the same code and supercells as its levels, with no dispersion forces. The rev-vdW-DF2 value comes from single points in VASP on r²SCAN's structures and spins, at each charge within 0.5 eV of the lowest in r²SCAN. HSE06's and rev-vdW-DF2's formation energies haven't been checked against measurements. The shift of VASP's values is 0.28 eV downwards.", "r²SCAN": {"program": "VASP, shifted towards our DFT code", "charge": 1, "energy_eV": -0.54}, "HSE06": {"program": "our DFT code", "charge": 1, "energy_eV": -0.38, "by_charge_with_fermi_level_at_valence_band_top_eV": {"+1": -2.42, "0": 1.57}}, "rev-vdW-DF2": {"program": "VASP, shifted towards our DFT code", "charge": 1, "energy_eV": -0.55}, "agreement": {"on_the_sign": "they agree", "spread_eV": 0.17, "spread_as_percent_of_the_mean_size": 35}}, "explaining_quantities": {"about": "These are for the first supercell, and the charges that came out stable, except those whose energy is only an estimate. Each functional relaxes from the last one's structure, and stops once it's predicted to gain under 8 meV more (16 in r²SCAN, after its first step), so distances may be a few hundredths of an Å off its own minimum, or still the last one's. One k-point can split bonds that should be equal, by as much as 6% for a soft centre in a narrow gap, and so a splitting of that size doesn't show a real distortion. A guest's move off its site may be false too. Orbitals are Kohn–Sham ones at the supercell's one k-point, which misses the band edges, and count from that functional's own valence-band top with no correction for the cell's charge, so they aren't transition levels. The nearest atoms needn't all be bonded.", "host_band_edges_on_r²SCAN's_structure_with_the_mean_potentials_aligned": {"r²SCAN": {"valence_band_top_eV": 0.0, "conduction_band_bottom_eV": 3.01}, "HSE06": {"valence_band_top_eV": -0.7, "conduction_band_bottom_eV": 3.36}}, "host_static_permittivity_in_r²SCAN_principal_values": [17.1, 30.3, 58.0], "r²SCAN": {"moments_and_shares": "within VASP's atomic spheres", "by_charge": {"+1": {"nearest_atoms_Å": {"O": [2.23, 2.26, 2.26, 2.63, 2.69, 2.74]}, "largest_move_of_a_host_atom_Å": 0.49, "the_cell's_moment_μB": 0, "highest_filled_orbital": {"eV": 0.0, "percent_on_the_guest": 1}, "lowest_empty_orbital": {"eV": 3.05, "percent_on_the_guest": 1}}, "0": {"is_settled": false, "nearest_atoms_Å": {"O": [2.23, 2.26, 2.26, 2.63, 2.68, 2.75]}, "largest_move_of_a_host_atom_Å": 0.49, "percent_of_the_trapped_carrier_on_the_guest": 1}}}, "HSE06": {"moments_and_shares": "Hirshfeld's and Voronoi's, in our DFT code", "by_charge": {"+1": {"nearest_atoms_Å": {"O": [2.25, 2.26, 2.26, 2.64, 2.7, 2.72]}, "largest_move_of_a_host_atom_Å": 0.4, "the_cell's_moment_μB": 0, "highest_filled_orbital": {"eV": -0.09, "percent_on_the_guest": 0}, "lowest_empty_orbital": {"eV": 4.22, "percent_on_the_guest": 1}}, "0": {"nearest_atoms_Å": {"O": [2.25, 2.27, 2.27, 2.63, 2.69, 2.74]}, "largest_move_of_a_host_atom_Å": 0.41, "the_cell's_moment_μB": 1, "moment_on_the_guest_μB": 0.02, "highest_filled_orbital": {"eV": 3.54, "percent_on_the_guest": 1}, "lowest_empty_orbital": {"eV": 4.28, "percent_on_the_guest": 0}}}}, "DD-RSH-CAM": {"moments_and_shares": "Hirshfeld's and Voronoi's, in our DFT code", "by_charge": {"+1": {"nearest_atoms_Å": {"O": [2.27, 2.28, 2.28, 2.64, 2.71, 2.71, 2.82]}, "largest_move_of_a_host_atom_Å": 0.38, "the_cell's_moment_μB": 0, "highest_filled_orbital": {"eV": -0.11, "percent_on_the_guest": 0}, "lowest_empty_orbital": {"eV": 4.98, "percent_on_the_guest": 1}}, "0": {"nearest_atoms_Å": {"O": [2.26, 2.28, 2.28, 2.63, 2.68, 2.74]}, "largest_move_of_a_host_atom_Å": 0.4, "the_cell's_moment_μB": 1, "moment_on_the_guest_μB": 0.02, "highest_filled_orbital": {"eV": 3.55, "percent_on_the_guest": 1}, "lowest_empty_orbital": {"eV": 5.04, "percent_on_the_guest": 0}}}}}, "structure": {"host": {"relaxed_in": "r²SCAN", "relaxed_by": "our DFT code", "cell": {"a": 12.795, "b": 4.893, "c": 5.577, "beta": 104.55}, "sites": [["Nb", "8f", 0.1403, 0.2423, 0.2512], ["O", "4e", 0, 0.1056, 0.25], ["O", "8f", 0.1099, 0.4453, 0.9734], ["O", "8f", 0.2055, 0.07, 0.6279]], "starting_structure": "a measured one from the Crystallography Open Database"}, "defect_in_r²SCAN": {"supercell_vectors_Å": [[6.397, -7.339, 0.03], [-7.823, -2.446, 5.362], [-4.971, -7.339, -5.421]], "the_16_nearest_atoms_from_the_guest_by_charge_Å": {"+1": [["O", 0.09, 2.22, -0.17], ["O", -1.23, -1.1, -1.54], ["O", 1.41, -1.06, 1.41], ["O", -1.74, -1.44, 1.35], ["O", -0.57, 0.75, 2.52], ["O", 1.84, -1.38, -1.48], ["O", 0.71, 0.77, -2.65], ["O", -2.66, 0.93, 0.53], ["O", 2.82, 0.94, -0.68], ["O", 0.07, -3.05, -0.05], ["Nb", 1.25, 0.14, 2.82], ["Nb", -1.79, -2.53, -0.13], ["Nb", 1.9, -2.46, 0.0], ["Nb", -1.09, 0.11, -2.92], ["Nb", -1.78, 2.62, -0.06], ["Nb", 1.97, 2.61, -0.07]], "0, not settled": [["O", 0.15, 2.21, -0.16], ["O", -1.22, -1.11, -1.54], ["O", 1.43, -1.05, 1.4], ["O", -1.71, -1.46, 1.35], ["O", -0.54, 0.74, 2.52], ["O", 1.85, -1.4, -1.48], ["O", 0.73, 0.77, -2.65], ["O", -2.69, 0.88, 0.56], ["O", 0.08, -3.05, -0.06], ["Nb", 1.28, 0.13, 2.81], ["O", 2.86, 0.91, -0.7], ["Nb", -1.77, -2.53, -0.14], ["Nb", -1.07, 0.11, -2.92], ["Nb", 1.93, -2.48, 0.0], ["Nb", -1.74, 2.65, -0.06], ["Nb", 1.97, 2.6, -0.07]]}}}, "notes": {"on all the methods": ["Charges from +1 to −1 were calculated, in a supercell of 70 atoms whose images lie 9.7 Å apart. There, at one mean-value k-point, away from Γ, VASP relaxed 79 defect structures with PBEsol, and then, with r²SCAN, the best at each charge that the defect held. A relaxation stops, often at its first step in the second functional, once it is predicted to gain under 4 meV more in the first or 8 meV in the second (16 after its first step), and that gain is counted. One that runs out of steps may have up to 50 meV left. The size correction (after Kumagai and Oba) uses a static permittivity of 17 to 58 by axis. Of the structures in PBEsol, 56 began from random places, at charges of +1, 0 and −1. An earlier best structure at each such charge was also relaxed further in PBEsol, towards a tolerance of 0.2 meV. Where PBEsol left other forms near the best there, the lowest few were relaxed in r²SCAN too. That stage found no clearly lower state that is counted.", "At a charge of +1 at least one starting structure didn't settle, or moved atoms too far out for this cell, and is left out.", "Only its likeliest places and some random ones were calculated, so a lower one may have been missed.", "A guest that takes a host atom's site, and leaves that atom between the others, can count as this defect too, but the search often misses such forms. The values aren't compared with those of the two as separate defects, which may cost less.", "Only the nearest neighbours are listed, so longer bonds may be left out.", "Every value leaves out spin–orbit coupling, which in r²SCAN hardly changes the host's gap.", "The host was relaxed with its symmetry kept. On a coarser k-mesh that both codes took, VASP's gap with the supercell's PAW files differs from our DFT code's in HSE06 by −0.085 eV (−2.1%), and in DD-RSH-CAM by −0.088 eV (−1.8%). The conduction-band bottom is set by our DFT code's gap, so depths below it from VASP's cells would change by as much against VASP's own.", "DD-RSH-CAM's share of exact exchange comes from the electronic permittivity in r²SCAN, and wasn't made self-consistent. Fitted to the screening in the random-phase approximation on r²SCAN's bands, its inverse range is 1.41 Å⁻¹.", "The search can still miss a lower structure. In 91 settled defects of a random sample, twelve further random starting structures at each charge that they held lowered the least energy at some Fermi level by over 0.1 eV in 11, in r²SCAN's first supercell. The median of those falls was 0.4 eV (17% of the gap), and the largest 1.9 eV. Counting unstable charges too, 27 of 424 states fell by over 0.1 eV. This record's search had one more round than was tested there, and how often that still misses a structure wasn't measured.", "To scale any error here, 0.1 eV is 2.5% of this crystal's gap in HSE06. The tests and other runs of ours that the methods' notes cite mostly used earlier builds of the programs."], "on r²SCAN": ["Aligned by the mean electrostatic potential, HSE06's valence-band top lies 0.70 eV below r²SCAN's, and its conduction-band bottom 0.35 eV above r²SCAN's, whose gap is 3.01 eV with the supercell's settings. Unless it is said below, a deep level stays put while those edges move, so its depth changes by that edge's shift.", "With r²SCAN, VASP also relaxed the states that are stable or nearly so in a larger supercell, of 168 atoms whose images lie 12.8 Å apart, and corrected them likewise. That changed their energies by −0.19 eV at +1 and −0.17 eV at 0. One more state was run in that cell, but at a charge of 0, a carrier that was held in the first cell didn't stay localised there by our test, which can be too strict, so its energy is less sure. In the larger cell the trapped electron kept 20% of its orbital on its leading atom, against 40% in the first. So it isn't settled that the electron traps itself, and its trapped structure may come from the first cell's small size. The results include those changes, while the structures and the relaxation that follows a capture are the first cell's. Any other charge takes the change of the nearest one that was repeated. Counting from the valence-band top, the first cell alone gave (+1/0) at 3.82 eV. Not all of that is settled. A still larger cell might move the formation energy by up to as much again, either way.", "It isn't known whether the defect can turn negative.", "At a charge of +1, it has 5 O at 2.23 to 2.69 Å. At a charge of 0 the defect has the localised electron. 40% of its orbital is on one Nb, with 16% on another Nb nearby. The first Nb's 6 bonds to O, of 1.80 to 2.29 Å, change by between −0.02 and +0.11 Å.", "From its element at 0 K, whatever else that would form, it costs 2.51 eV less.", "The following capture's numbers are only for information, and aren't settled, since the energy of one of its two charges isn't. At a charge of 0 the defect can capture a hole from the valence-band top, which frees 3.82 eV. The atoms then move, by 1.1 amu^½ Å in mass-weighted distance, and give 0.58 eV to phonons, so the emission peaks at 3.25 eV. Of that relaxation, 0.29 eV is the correction for the cell's size, mostly for the ions' polarisation beyond it. The motion and its forces are only those within the cell. By the forces that set off that motion, the phonons' mean energy is 86 meV, and so the Huang–Rhys factor is 6.8. That makes the band 0.52 eV wide at half its height in the cold, and 0.54 eV at 300 K. The two states' parabolas cross 4.6 eV up, which is the classical barrier to capture without light. Any error in HSE06's gap passes into these energies.", "At a charge of 0 the electron is loosely trapped. In our tests such ones came out up to 1.1 eV deeper than in HSE06, so that charge's energy and levels aren't settled.", "These numbers aren't settled, and are only for information. With the Fermi level at the valence-band top, the formation energy came out at 3.77 eV at a charge of 0. A localised carrier's energy is from an orbital of the distorted cell without it, and moves with its band edge from r²SCAN to HSE06. Counted from the valence-band top, the runs put the level (+1/0) at 3.83 eV.", "O₂ is taken as no richer than at 1000 K and 1 bar, and all else is at 0 K. With the Fermi level less than 0.06 eV above the valence-band top its energy is below zero, so it would form until it had pushed the Fermi level back.", "In such a compound of Nb, HSE06's gap may be too wide as well as too narrow, and the levels' depths err with it. The edges' error also passes into the formation energies of charged states, and of those with a shallow or localised carrier.", "The chemical potentials rest on energies at 0 K in r²SCAN, by our DFT code, of the elements, the host and any competing phases, each relaxed within its symmetry and searched for lower magnetic states in small cells. Those phases were picked from lists of known and predicted crystals by earlier calculations and learned potentials' estimates, so one may have been missed. Unmeasured cells that seem to be only the host with a little of the guest weren't counted."], "on HSE06": ["Our DFT code then relaxed the perfect cell and four of the defect's structures in HSE06, on the same lattice. The perfect cell's atoms moved by up to 0.11 Å, which gained 1.05 eV, and the defect's structures were given the same moves beforehand. The valence-band top and the gap of 4.08 eV are HSE06's by our DFT code for the crystal's own cell, whose atoms were relaxed likewise, but on a k-mesh and with its symmetry kept. That widened the gap by 0.02 eV.", "At each structure's end our DFT code searched for a lower electronic state, with the net spin free. The atoms were held in that search, so it can miss a state that is lower only once they have moved. For the states that count it found none more than 0.03 eV lower.", "With r²SCAN, VASP also relaxed the states that are stable or nearly so in a larger supercell, of 168 atoms whose images lie 12.8 Å apart, and corrected them likewise. That changed their energies by −0.19 eV at +1 and −0.17 eV at 0. One more state was run in that cell, but at a charge of 0, a carrier that was held in the first cell didn't stay localised there by our test, which can be too strict, so its energy is less sure. HSE06 wasn't run in that cell, and its energies at those charges are given the same changes. Any other charge takes the change of the nearest one that was repeated.", "As the Fermi level rises through the gap, the defect's charge goes from +1 to 0. (+1/0) lies 3.99 eV above the valence-band top and 0.09 eV below the conduction-band bottom. No negative state was found to be stable in the gap (but no starting structure put a second electron into the first one's distortion).", "Counting from the valence-band top, the study from r²SCAN's energies, in HSE06's gap of 4.06 eV on r²SCAN's structure, has (+1/0) at 3.82 eV. That study's energy at a charge of 0 isn't plain r²SCAN's, whose self-interaction tends to spread a carrier. The trapped electron's energy is taken from its orbital, as calculated in the same structure without that carrier. Not all of that study's levels are settled.", "At a charge of +1, it has 6 O at 2.25 to 2.72 Å. At a charge of 0, with one unpaired electron and 44% of the atoms' spin on one Nb, it has 5 O at 2.25 to 2.69 Å.", "The defect's own relaxation in HSE06 gained 0.14 eV at +1 and 0.14 eV at 0.", "These further numbers aren't settled. A state at a charge of −1 isn't counted, since a carrier is held only weakly or loosely, and a distortion that wasn't calculated might trap it. If it is counted, then by HSE06's own states, at +1, 0 and −1, (0/−1) lies 0.01 eV below the conduction-band bottom. The energy of so spread an electron depends on the cell. At its one k-point, the perfect crystal's lowest empty level lies 0.18 eV above the conduction-band bottom, and the electron gains up to 0.15 eV by exchange with itself.", "In such a compound of Nb, HSE06's gap may be too wide as well as too narrow, and the levels' depths err with it."], "on DD-RSH-CAM": ["Our DFT code then relaxed the perfect cell and four of the defect's structures in DD-RSH-CAM, on the same lattice. The perfect cell's atoms moved by up to 0.15 Å, which gained 1.88 eV, and the defect's structures were given the same moves beforehand. The valence-band top and the gap of 4.82 eV are DD-RSH-CAM's by our DFT code for the crystal's own cell, whose atoms were relaxed likewise, but on a k-mesh and with its symmetry kept. That hardly changed the gap. DD-RSH-CAM's share of exact exchange falls from 100% at short range to 18% at long range, which is the inverse of the crystal's electronic permittivity, and is half way between at 0.3 Å. Where a band edge is made of d levels whose shell isn't full, DD-RSH-CAM's gap can be far too wide: by 1 to 3 eV in the monoxides from MnO to NiO (Liu et al., 2020, J. Phys.: Condens. Matter 32, 015502). In our tests it is 0.7 eV too wide in TiO₂, whose shell is empty, and in LiCoO₂, whose cobalt has no moment, it is 6.5 eV where HSE06 gives 4.2.", "At each structure's end our DFT code searched for a lower electronic state, with the net spin free. The atoms were held in that search, so it can miss a state that is lower only once they have moved. For the states that count it found none more than 0.03 eV lower.", "With r²SCAN, VASP also relaxed the states that are stable or nearly so in a larger supercell, of 168 atoms whose images lie 12.8 Å apart, and corrected them likewise. That changed their energies by −0.19 eV at +1 and −0.17 eV at 0. One more state was run in that cell, but at a charge of 0, a carrier that was held in the first cell didn't stay localised there by our test, which can be too strict, so its energy is less sure. DD-RSH-CAM wasn't run in that cell, and its energies at those charges are given the same changes. Any other charge takes the change of the nearest one that was repeated.", "No negative state was found to be stable in the gap (but no starting structure put a second electron into the first one's distortion).", "Counting from the valence-band top, the study from r²SCAN's energies, in HSE06's gap of 4.1 eV, has (+1/0) at 3.82 eV. That puts (+1/0) 0.24 eV below HSE06's conduction-band bottom. That study's energy at a charge of 0 isn't plain r²SCAN's, whose self-interaction tends to spread a carrier. The trapped electron's energy is taken from its orbital, as calculated in the same structure without that carrier. Not all of that study's levels are settled.", "At a charge of +1, it has 6 O at 2.27 to 2.71 Å. At a charge of 0, with one unpaired electron and 59% of the atoms' spin on one Nb, it has 6 O at 2.26 to 2.74 Å.", "The defect's own relaxation in DD-RSH-CAM gained 0.26 eV at +1 and 0.29 eV at 0.", "Of that relaxation, 0.28 eV is the correction for the cell's size, mostly for the ions' polarisation beyond it. The motion and its forces are only those within the cell. By the forces that set off that motion, the phonons' mean energy is 91 meV, and so the Huang–Rhys factor is 8.0. That makes the band 0.60 eV wide at half its height in the cold, and 0.62 eV at 300 K. The two states' parabolas cross 4.8 eV up, which is the classical barrier to capture without light. Any error in DD-RSH-CAM's gap passes into these energies. Stiff modes rule the phonons' mean energy, so the Huang–Rhys factor is a lower bound. This hybrid's light, as it's calculated here, wasn't checked against measurement. In r²SCAN a carrier at a charge of 0 didn't stay localised in the larger supercell. The hybrid wasn't run there, so the first cell's small size may be what holds its own, and this capture's numbers are less sure.", "These further numbers aren't settled. A state at a charge of −1 isn't counted, since a carrier is held only weakly or loosely, and a distortion that wasn't calculated might trap it. If it is counted, then by DD-RSH-CAM's own states, at +1, 0 and −1, (0/−1) lies 0.17 eV below the conduction-band bottom. The energy of so spread an electron depends on the cell. At its one k-point, the perfect crystal's lowest empty level lies 0.21 eV above the conduction-band bottom, and the electron gains up to 0.34 eV by exchange with itself."]}, "run_times": ["HSE06 single point, with a search for lower states, in our DFT code (70 atoms): 276 s on 8 vCPUs (AMD EPYC).", "HSE06 relaxation, with a search for lower states, in our DFT code, 5 runs (70 to 71 atoms): 216 to 1,965 s each on 8 vCPUs (AMD EPYC, Intel Xeon).", "HSE06 band edges of the host in our DFT code (14 atoms): 23 s on 16 vCPUs (AMD EPYC).", "HSE06 relaxation of the host's own cell in our DFT code (14 atoms): 71 s on 8 vCPUs (AMD EPYC).", "HSE06 band edges of the host in our DFT code (14 atoms): 105 s on 8 vCPUs (Intel Xeon).", "DD-RSH-CAM single point, with a search for lower states, in our DFT code, 2 runs (70 to 71 atoms): 289 to 458 s each on 8 vCPUs (AMD EPYC, Intel Xeon).", "DD-RSH-CAM relaxation, with a search for lower states, in our DFT code, 5 runs (70 to 71 atoms): 336 to 8,075 s each on 8 vCPUs (AMD EPYC, Intel Xeon).", "DD-RSH-CAM band edges of the host in our DFT code (14 atoms): 26 s on 16 vCPUs (AMD EPYC).", "DD-RSH-CAM relaxation of the host's own cell in our DFT code (14 atoms): 243 s on 8 vCPUs (Intel Xeon).", "DD-RSH-CAM band edges of the host in our DFT code (14 atoms): 176 s on 8 vCPUs (Intel Xeon).", "HSE06 single point of a reference in our DFT code (1 atoms): 16 s on 8 vCPUs (AMD EPYC).", "r²SCAN single point, with a search for lower states, in our DFT code, 3 runs (70 to 71 atoms): 63 to 137 s each on 8 vCPUs (Intel Xeon).", "r²SCAN single point of a reference in our DFT code (1 atoms): 4 s on 8 vCPUs (AMD EPYC)."]}